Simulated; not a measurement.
{"reaction": "Cu(triaz) → Cu + triaz", "what": "Loss of triaz from (1,3-diisopropyltriazenido)copper as a radical, in the gas", "ligands": {"triaz": "1,3-diisopropyltriazenido"}, "about": "Each species is calculated as one uncharged molecule in vacuum, in its lowest form found, whatever its form in a real solid, liquid or vapour. Molecules are chosen to fill series, and some have never been made.", "series": ["Loss of triaz from M(triaz) as a radical, in the gas", "Loss of X from CuX as a radical, in the gas"], "method": {"program": "The DFT code, in Gaussian basis sets, with all electrons and scalar relativity (X2C).", "structures": "Shapes, conformers and spins were searched with the learned potential OrbMol-v2. The lowest few of each spin were then relaxed in PBE0-D3(BJ), which also gave the harmonic vibrations. That used x2c-TZVPPall on C and H, and the energies' basis on other atoms.", "energies": "Single points on those structures, each with a search for lower electronic states, in x2c-TZVPPall (quadruple zeta from K on) with added diffuse functions, and with no counterpoise correction. Open shells are unrestricted, and so is a singlet where that lowers it. Each species has the spin that is lowest in ωB97M-V, which is the main method. ωB97M(2) is a double hybrid. Its second-order term can fail badly for a partly filled d shell, above all in the first row.", "CCSD(T)": "On restricted Hartree–Fock orbitals, in x2c-TZVPPall, plus MP2's change on going to x2c-QZVPPall with added diffuse functions. Hf to Hg instead have cc-pwCVTZ-PP and cc-pwCVQZ-PP, with core potentials. The valence is correlated, with any shells just under it, and the rest is frozen. It isn't extrapolated to a complete basis. Where CCSD(T)'s reference wasn't Hartree–Fock's lowest determinant, both runs of MP2 kept that reference, by maximum overlap. ", "thermal_terms": "An ideal gas at 1 bar, of rigid rotors with PBE0-D3(BJ)'s unscaled harmonic vibrations. The entropy of modes under about 100 cm⁻¹ is damped by Grimme's formula. Only one conformer counts, so entropies and free energies of floppy molecules are rough. All the methods share these terms, and the spin–orbit shift.", "charges_and_bond_orders": "Intrinsic charges and spin populations come from the DFT code's own form of intrinsic atomic orbitals, and bond orders are Wiberg–Mayer indices in similar orbitals.", "spin_orbit_coupling": "Only degenerate radicals' first-order lowering is counted, from their PBE0 orbitals, or for a free atom from the DFT code's built-in PBE atom."}, "check_against_measurements": "This reaction counts as unchecked, as the check had too few cases like it. On 30 measured transition metals' bond enthalpies (nearly all to F, Cl or methyl, and none of them to Zr or Hf), ωB97M-V is off by a mean of 18 kJ/mol (4.8%), and passes the marks that were set beforehand.", "check_of_the_search": "Of 139 random reactions that were searched again, with 2.5 times the effort and other random starts, 0 of 263 species and 2 of 32 saddles came out over 4 kJ/mol lower. The largest fall in a barrier was 41 kJ/mol (13%). The reaction enthalpies moved by a mean of 0.1 kJ/mol (0.04%). That leaves out 1 whose repeat hadn't ended.", "doubts": ["Some of these results are doubtful; see the notes after them."], "products_less_reactants": {"enthalpy_at_298_K_kJ_per_mol": {"ωB97M-V": 267.4, "PBE0-D3(BJ)": 241.3, "r²SCAN-D4": 252.2, "ωB97M(2)": 278.8, "CCSD(T)": 288.6}, "agreement": "The 5 values agree on its sign. They span 47 kJ/mol, or 18% of ωB97M-V's.", "its_parts_kJ_per_mol": {"ωB97M-V electronic energy": 270.2, "spin–orbit shift": 0.0, "PBE0-D3(BJ) zero-point energy": -4.6, "heating to 298 K": 1.8}, "PBE0-D3(BJ)_entropy_at_298_K_J_per_mol_K": 137, "ωB97M-V_Gibbs_energy_at_1_bar_kJ_per_mol": {"298 K": 227, "500 K": 197, "700 K": 168}, "D3(BJ)_dispersion's_part_of_PBE0's_value_kJ_per_mol": 10.3}, "the_broken_bond_in_PBE0-D3(BJ)": {"ligand": "triaz", "binds": "by 2 of its 2 possible donor atoms", "distances_Å": {"Cu–N": [2.017, 2.017]}, "sum_of_those_bonds'_orders": 0.72, "ligand's_intrinsic_charge_e": -0.51, "ligand's_Bader_charge_e": -0.54, "electronic_energy_to_part_the_unrelaxed_fragments_kJ_per_mol": 277, "their_relaxation_afterwards_kJ_per_mol": {"the rest": 0, "the ligand": -33}}, "ceilings_on_the_rate": {"method": "A rough ceiling, as no path was searched: the equilibrium constant, times the rate at which the two products would rejoin if every collision of hard spheres 5 Å across did so, and at most kT/h. A barrier to rejoining, a change of spin or the need to line up makes the real rate lower, perhaps by powers of ten. It's the forward rate alone, in the high-pressure limit, so a small molecule at a reactor's pressure can be far slower, and a surface far faster. The rates aren't checked against measurements, and an error of 10 kJ/mol changes one 8-fold at 300 °C. The methods share their entropies, whose error can be tenfold too, and isn't in the spread.", "200 °C": {"log10_of_the_rate_per_s": {"ωB97M-V": -12.4, "PBE0-D3(BJ)": -9.6, "r²SCAN-D4": -10.8, "ωB97M(2)": -13.7, "CCSD(T)": -14.8}, "spread_across_methods_in_powers_of_ten": 5.2, "in_ωB97M-V": {"set_by": "the products' parting", "ΔH_kJ_per_mol": 267, "log10_of_the_prefactor_of_exp(−ΔH/RT)_per_s": 17.1}}, "300 °C": {"log10_of_the_rate_per_s": {"ωB97M-V": -7.3, "PBE0-D3(BJ)": -4.9, "r²SCAN-D4": -5.9, "ωB97M(2)": -8.3, "CCSD(T)": -9.2}, "spread_across_methods_in_powers_of_ten": 4.3, "in_ωB97M-V": {"set_by": "the products' parting", "ΔH_kJ_per_mol": 267, "log10_of_the_prefactor_of_exp(−ΔH/RT)_per_s": 17.1}}, "400 °C": {"log10_of_the_rate_per_s": {"ωB97M-V": -3.6, "PBE0-D3(BJ)": -1.6, "r²SCAN-D4": -2.5, "ωB97M(2)": -4.5, "CCSD(T)": -5.3}, "spread_across_methods_in_powers_of_ten": 3.7, "in_ωB97M-V": {"set_by": "the products' parting", "ΔH_kJ_per_mol": 267, "log10_of_the_prefactor_of_exp(−ΔH/RT)_per_s": 17.1}}}, "species": [{"species": "Cu(triaz)", "name": "(1,3-diisopropyltriazenido)copper", "formula": "C6H14CuN3", "spin": "singlet", "spins_tried": ["singlet", "triplet"], "starts_relaxed": {"by the learned potential": 38, "by DFT, until clearly higher": 5}, "in_PBE0-D3(BJ)": {"bonds_to_the_centre": [{"ligand": "triaz", "count": 1, "binds": "by 2 of its 2 possible donor atoms", "distances_Å": {"Cu–N": [2.017, 2.017]}, "sum_of_those_bonds'_orders": 0.72, "ligand's_intrinsic_charge_e": -0.51}], "angles_degrees": {"N–Cu–N": [64]}, "centre's_charge_e": {"intrinsic": 0.51, "Bader": 0.54}, "dipole_moment_D": 1.75, "highest_filled_level_eV": -5.66, "orbital_gap_eV": 3.85, "zero_point_energy_kJ_per_mol": 533.8, "entropy_at_298_K_J_per_mol_K": 468, "strongest_harmonic_infrared_bands_[cm⁻¹,km/mol]": [[1344, 89], [1436, 726], [3041, 92], [3120, 124], [3132, 105]], "atoms_Å": "Cu 0.000 0.000 0.000; C 1.041 -3.747 -0.556; C 0.515 -3.227 0.771; C 1.626 -3.122 1.805; N -0.101 -1.931 0.575; N -1.320 -1.807 0.946; N -1.762 -0.621 0.760; C -3.146 -0.375 1.111; C -3.955 -0.080 -0.143; C -3.224 0.772 2.105; H 1.523 -4.719 -0.431; H 1.778 -3.053 -0.968; H 0.232 -3.851 -1.280; H -0.260 -3.905 1.144; H 2.112 -4.088 1.957; H 2.384 -2.408 1.473; H 1.232 -2.777 2.762; H -3.532 -1.287 1.580; H -3.551 0.799 -0.653; H -4.999 0.121 0.104; H -3.917 -0.922 -0.835; H -4.261 0.985 2.375; H -2.670 0.536 3.015; H -2.794 1.677 1.670"}}, {"species": "Cu", "name": "copper atom", "formula": "Cu", "spin": "doublet", "⟨S²⟩_in_ωB97M-V": 0.75, "in_PBE0-D3(BJ)": {"centre's_intrinsic_spin_population": 1.0, "dipole_moment_D": 0.0, "highest_filled_level_eV": -5.53, "orbital_gap_eV": 2.73, "zero_point_energy_kJ_per_mol": 0.0, "entropy_at_298_K_J_per_mol_K": 166, "atoms_Å": "Cu 0.000 0.000 0.000"}}, {"species": "triaz", "name": "the neutral radical of the 1,3-diisopropyltriazenido ligand", "formula": "C6H14N3", "smiles": "CC(C)[N]N=NC(C)C", "spin": "doublet", "⟨S²⟩_in_ωB97M-V": 0.764}], "notes_on_the_results": {"doubts": ["The DFT code warned of Cu in CCSD(T) (reference not lowest), so that method's value is less sure.", "The DFT code warned of triaz in CCSD(T) (reference not lowest), so that method's value is less sure."]}, "run_times": ["search over shapes, conformers and spins, with the learned potential OrbMol-v2, 2 runs (23 to 24 atoms): 96 to 171 s each on 4 vCPUs (AMD EPYC).", "PBE0-D3(BJ) relaxations and vibrations, in the DFT code, 2 runs (23 to 24 atoms): 204 to 1,118 s each on 8 vCPUs (AMD EPYC).", "single points in four functionals, with PBE0's charges and bond orders, in the DFT code, 2 runs (23 to 24 atoms): 75 to 875 s each on 8 vCPUs (AMD EPYC).", "PBE0-D3(BJ) relaxations and vibrations, in the DFT code (1 atoms): 16 s on 4 vCPUs (AMD EPYC).", "single points in four functionals, with PBE0's charges and bond orders, in the DFT code (1 atoms): 23 s on 4 vCPUs (AMD EPYC).", "CCSD(T) in a triple-zeta basis, and MP2 in a quadruple-zeta one, in the DFT code, 2 runs (23 to 24 atoms): 33 to 97 s each on one H200.", "CCSD(T) in a triple-zeta basis, and MP2 in a quadruple-zeta one, in the DFT code, 2 runs (1 atoms): 8 to 10 s each on 4 vCPUs (AMD EPYC).", "CCSD(T) in a triple-zeta basis, and MP2 in a quadruple-zeta one, in the DFT code (23 atoms): 82 s on one H100.", "PBE0-D3(BJ) single points of the two unrelaxed fragments, in the DFT code (23 atoms): 19 s on 8 vCPUs (AMD EPYC)."]}